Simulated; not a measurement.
{"property": "adsorption energy", "adsorbate": "InMe3", "adsorbate_name": "trimethylindium", "adsorbate_formula": "C3H9In", "surface": "bare TaC(100)", "series": ["Adsorption of the compounds MMe3 on bare TaC(100), changing the central atom M", "Adsorption of InMe3 on the bare (100) faces of cubic nitrides and carbides, changing the compound"], "definition": "The energy of the slab with one adsorbate, less those of the relaxed clean slab and the free adsorbate, so that a negative one means binding. It has no zero-point, thermal or spin–orbit term.", "method": "Plane-wave PAW DFT, with a dipole correction and Gaussian smearing of 0.2 eV, extrapolated to none. r²SCAN+rVV10 relaxed the slabs at a cutoff of 570 eV with a shifted 3×3 mesh, and their energies are single points with a shifted 4×4 mesh. rev-vdW-DF2 and vdW-DF2 each relaxed the lowest structure and its references again, with no search of its own (so a looser form may be lower in it) and with the slab scaled to its own lattice, at 510 eV (570 for vdW-DF2). The free adsorbate is in a box, at Γ with 0.01 eV of smearing, relaxed from a conformer that the learned potential OrbMol chose. The DFT code's cutoffs are the middle of a smooth edge, and its single points have its search for lower electronic states. The slab's runs have no spin.", "slab": "The slab was cut from the bulk crystal, with 4 atomic layers. The lowest 2 are held at the bulk's places. Its cell has 52 Ta and 52 C, and one adsorbate on one side, which is 0.78 per nm².", "search": "The learned potential PET-MAD with D3 and another learned potential proposed poses from 240 starts and 48 further moves. DFT took a few steps in 10 trials, and went on to relax 5. The search was for the whole molecule, and didn't look for its reactions, whose products may lie much lower. Starts were put in contact, so a barrier may lie between the gas and a structure here.", "known_errors": "Against 5 measured energies of small molecules on RuO₂, IrO₂ and TiN, r²SCAN+rVV10 failed our check. It missed them by 0.47 eV on average (41% of their mean), mostly binding too strongly. The other methods' errors in the energies were 31% in rev-vdW-DF2, 17% in vdW-DF2 and 36% in RPBE. None of those adsorbates had In. Against the RPA on its own structures, on Cu, Ru, Mo and TiN, r²SCAN+rVV10 bound molecules more strongly by 0.42 eV on average (44%, in 38 cases), and atoms and radicals by 0.45 eV (12%, in 17). rev-vdW-DF2 did so by 21% and 13%. In 70 random cases, two searches that were at least as thorough as this one differed by over 0.05 eV in five (by up to 1.2 eV, or about 50%), and in a sixth only one of them found a minimum with the molecule whole. So a lower structure is missed in a few per cent or more. In 25 cases, 1.3 to 2 times the area moved the energy by 0.02 eV on average (1%), and 0.19 at most. On ten metallic faces two more held layers moved CO's and O's energies by 0.06 eV on average (2%), and by 0.13 at most.", "adsorption_energy_eV": {"r²SCAN+rVV10": -1.6, "rev-vdW-DF2": -1.27, "vdW-DF2": -0.71}, "agreement": "The 3 functionals agree on the sign. They span 0.89 eV, or 56% of r²SCAN+rVV10's value.", "log10_of_the_desorption_rate_per_s": {"about": "Only an estimate, which takes the binding energy for the barrier. Its prefactor of 1e16 per second is assumed, and could be off by two or three powers of ten. Each 0.1 eV of error in the energy is about another, and r²SCAN+rVV10 mostly binds too strongly, so the true rate is probably higher, and may lie outside the range. A reaction may come first.", "150 °C": {"r²SCAN+rVV10": -3, "range_over_the_functionals": [-3, 8]}, "300 °C": {"r²SCAN+rVV10": 2, "range_over_the_functionals": [2, 10]}}, "in_r²SCAN+rVV10": {"geometry": {"about": "A bond here is a distance within 0.4 Å of the sum of two covalent radii, or 0.3 Å with H.", "binding": "Its In is bonded to 1 C of the surface; 2 of its C are each bonded to 1 Ta of the surface.", "bonds_to_the_surface": {"adsorbate In (which had bonds to 3 C) to surface C (which had bonds to 5 Ta)": {"ang": [2.35], "bond_index_ICOBI": [0.44]}, "adsorbate C (which had bonds to 3 H and 1 In) to surface Ta (which had 5 C among its neighbours)": {"ang": [2.77, 2.78], "bond_index_ICOBI": [0.17, 0.17]}}, "height_of_its_lowest_In_over_the_outermost_C_and_Ta_ang": 2.4, "its_most_changed_bonds_free_and_adsorbed_ang": {"In–C": [[2.169, 2.233], [2.169, 2.233], [2.169, 2.174]]}, "angles_free_and_adsorbed_deg": {"at its bonded In": [[119.3, 120.0, 120.7], [109.0, 114.4, 114.7]]}, "largest_move_in_the_slab_but_for_H_ang": {"Ta": 0.08}, "shortest_distance_to_its_periodic_images_ang": 5.95}, "parts_of_the_energy_eV": {"straining_the_slab": 0.19, "straining_the_adsorbate": 0.61, "between_its_periodic_images_without_the_slab": 0.0, "joining_the_two_in_those_shapes": -2.4}, "rVV10's_term_within_the_whole_eV": -0.59, "bader_charges_e": {"net_on_the_adsorbate's_atoms": -0.12, "at_its_closest_bonds_before_and_after": {"adsorbate In (which had bonds to 3 C)": [1.23, 1.24], "surface C (which had bonds to 5 Ta)": [-1.88, -1.96], "adsorbate C (which had bonds to 3 H and 1 In)": [-0.38, -0.48], "surface Ta (which had 5 C among its neighbours)": [1.98, 2.01]}}, "dipole_of_the_free_adsorbate_debye": 0.01, "work_function_clean_and_covered_eV": [3.62, 3.51], "d_band_centre_of_the_clean_site_from_the_fermi_level_eV": {"Ta": 0.38}, "structure": {"about": "In Å, from the slab's nearest atom, with z along the outward normal.", "cell_ang": [[11.354, 0.0, 0.0], [0.0, 11.354, 0.0], [0.0, 0.0, 28.0]], "adsorbate": ["In 0.20 0.29 2.32", "C -0.63 2.34 2.66", "H -0.68 3.24 2.04", "H 0.03 2.63 3.48", "H -1.64 2.18 3.05", "C -0.84 -1.30 3.37", "H -1.91 -1.31 3.12", "H -0.74 -1.15 4.44", "H -0.43 -2.27 3.11", "C 2.40 0.34 2.66", "H 3.25 0.62 2.03", "H 2.42 1.10 3.45", "H 2.65 -0.64 3.09"], "nearest_atoms_of_the_slab": ["C 0.00 0.00 0.00", "C 4.40 0.89 -0.02", "Ta 2.24 0.45 -0.11", "C -0.86 4.40 -0.02", "Ta -0.44 2.24 -0.11", "C 2.64 -1.74 0.00", "C -2.62 1.77 -0.01", "C 1.77 2.65 0.01", "Ta 4.84 -1.31 -0.18", "Ta -3.07 3.96 -0.18", "Ta 3.95 3.09 -0.18", "C -1.74 -2.60 -0.01", "Ta 1.34 4.84 -0.18", "Ta 0.45 -2.21 -0.19", "Ta -2.21 -0.43 -0.19"]}}, "as_the_other_functionals_relaxed_it": {"rev-vdW-DF2": {"lattice_longer_by_percent": 0.2, "bond_from_its_In_to_C_ang": 2.37}, "vdW-DF2": {"lattice_longer_by_percent": 2.3, "binding": "Its In is near enough to the surface's Ta for a long or partial bond.", "distance_from_its_In_to_Ta_ang": 3.56}}, "orbital_levels_from_the_vacuum_eV": {"about": "An empty level within 1.2 eV of the vacuum is left out.", "r²SCAN+rVV10": {"free_adsorbate": {"highest_filled": -6.04, "lowest_empty": -1.29}}}, "runs_below": "They are those on the slab with its adsorbate, and any that ran out of memory. The references' had like inputs, and are left out with their warnings. The first steps were stopped after six on purpose, which the DFT code can call a failure.", "run_times": ["run in the DFT code that needed more memory, 13 runs: 198 to 727 s each on 8 vCPUs (AMD EPYC, Intel Xeon).", "relaxations with a learned potential, and not DFT (117 atoms): 34 s on one shared H100.", "search for poses with the learned potential PET-MAD-S 1.6.0 and D3 (117 atoms): 1,399 s on 16 vCPUs (Intel Xeon).", "r²SCAN+rVV10 first steps from several poses in the DFT code, 3 runs (117 atoms): 991 to 6,044 s each on 16 vCPUs (AMD EPYC, Intel Xeon).", "r²SCAN+rVV10 relaxation, 4 runs (117 atoms): 1,261 to 2,247 s each on 16 vCPUs (Intel Xeon).", "run in the DFT code that needed more memory, 2 runs: 575 to 1,118 s each on 16 vCPUs (AMD EPYC).", "r²SCAN+rVV10 single point (117 atoms): 1,185 s on 32 vCPUs (Intel Xeon).", "rev-vdW-DF2 relaxation (117 atoms): 1,189 s on 16 vCPUs (Intel Xeon).", "rev-vdW-DF2 single point (117 atoms): 288 s on 16 vCPUs (Intel Xeon).", "vdW-DF2 relaxation (117 atoms): 1,871 s on 16 vCPUs (Intel Xeon).", "vdW-DF2 single point (117 atoms): 296 s on 16 vCPUs (AMD EPYC)."]}